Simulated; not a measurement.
{"formula": "Sc3CuIn2", "space_group": "P4/mmm", "property": "relaxed structure and formation energy", "method": {"name": "r²SCAN", "program": "dft", "known_error": "On alloys and other crystals with few anions or none in our tests, it missed measured formation enthalpies by 0.05 eV per atom and volumes by 1.5% on average. Its competing phases and elements may have used any of our builds. Put on one zero, their energies agreed within 0.13 meV per atom in nine of ten, but about one magnetic run in fifty ended in another state."}, "notes": ["A learned potential took the relaxation's first steps, and DFT finished it. No distortion of lower symmetry was looked for, except any that an order of spins or orbitals brings, so the crystal may be unstable against one.", "The hull is built from a list of measured and predicted phases of these elements, in the same method. Most of those were relaxed by a learned potential and then loosely by DFT, which in a few left the potential's cell as it was.", "In our tests the cohesive energies of 22 transition metals missed by 0.4 eV per atom on average, and a compound carries its elements' errors in proportion.", "The states at the Fermi level are averaged over about 0.1 eV.", "A label such as Sc1 counts that element's sites, in the structure's order.", "The formation energy is relative to hcp Sc (ferromagnetic in r²SCAN, unlike the real metal; the moments lower that metal by about 40 meV per Sc atom), fcc Cu and tetragonal In.", "Our list of phases has no other structure of this formula, so none was compared.", "r²SCAN can give a metal moments that are too large, or that the real one lacks, and can choose the wrong order."], "structure": {"cell": {"a": 3.292, "c": 11.38}, "sites": [["Sc", "1a", 0, 0, 0], ["Sc", "2g", 0, 0, 0.363], ["Cu", "1d", 0.5, 0.5, 0.5], ["In", "2h", 0.5, 0.5, 0.1822]], "relaxed_in": "r²SCAN", "before_relaxation": {"source": "a calculated one from the Alexandria database", "space_group": "P4/mmm", "cell": {"a": 3.305, "c": 11.478}, "sites": [["Sc", "1a", 0, 0, 0], ["Sc", "2g", 0, 0, 0.3605], ["Cu", "1d", 0.5, 0.5, 0.5], ["In", "2h", 0.5, 0.5, 0.1807]]}}, "values": {"formation_energy_eV_per_atom": -0.458, "energy_above_hull_meV_per_atom": 22, "cohesive_energy_eV_per_atom": 3.92, "band_gap_eV": 0.0, "states_at_fermi_level_per_eV_per_atom": 0.55, "unenhanced_sommerfeld_coefficient_mJ_per_K2_per_mol_of_atoms": 1.3, "density_g_per_cm3": 5.76, "volume_Å3_per_atom": 20.56, "magnetic_order": "antiferromagnetic", "kind_of_order_is_decided_in_this_method": true, "net_moment_μB_per_formula_unit": 0.0, "dimensions_of_bonding": 3, "is_polar": false, "nearest_neighbours_Å": {"Sc–Cu": 2.8, "Sc–In": 3.11}, "neighbours": {"Sc1": "8 In at 3.12 Å and 4 Sc at 3.29 Å [cuboctahedron]", "Sc2": "4 Cu at 2.80 Å, 4 In at 3.11 Å and 5 Sc (1 at 3.12 and 4 at 3.29 Å)", "Cu": "8 Sc at 2.80 Å and 4 Cu at 3.29 Å", "In": "8 Sc (4 at 3.11 and 4 at 3.12 Å) and 4 In at 3.29 Å"}, "shortest_distances_of_other_pairs_Å": {"Cu–In": 3.62}, "lowest_mixture_of_other_formulas": [{"formula": "Sc5Cu2In4", "space_group": "Pnma", "share_of_atoms": 0.611, "formation_energy_eV_per_atom": -0.496, "structure_is_from": "OQMD"}, {"formula": "Sc2In", "space_group": "P6_3/mmc", "share_of_atoms": 0.25, "formation_energy_eV_per_atom": -0.477, "structure_is_from": "the Materials Project"}, {"formula": "Sc2Cu2In", "space_group": "P4/mbm", "share_of_atoms": 0.139, "formation_energy_eV_per_atom": -0.419, "structure_is_from": "the Materials Project"}], "energy_above_that_mixture_meV_per_atom": 22}, "notes_on_the_results": {"notes": ["The relaxed crystal is itself among the listed phases, one from Alexandria."]}, "run_times": {"relaxation_and_ground_state": ["The learned potential PET-MAD, first guess at the structure, which DFT may not use (6 atoms): 12 s on 4 vCPUs (AMD EPYC).", "r²SCAN single point, 9 runs: from 8 s (6 atoms, 72 k-points, spin-polarised) to 31 s (6 atoms, 968 k-points, spin-polarised) on 4 vCPUs (AMD EPYC), summing to 2.5 min.", "r²SCAN single point, 5 runs (spin-polarised): from 10 s (12 atoms, 200 k-points, light settings) to 68 s (24 atoms, 108 k-points, light settings) on 16 vCPUs (AMD EPYC), summing to 2.2 min.", "r²SCAN relaxation, 4 runs (spin-polarised): from 8 s (6 atoms, 726 k-points, 4 steps) to 28 s (12 atoms, 484 k-points, 4 steps) on 16 vCPUs (AMD EPYC), summing to 62 s.", "r²SCAN single point, 2 runs (12 atoms, spin-polarised, light settings): 30 s (200 k-points) and 34 s (196 k-points) on 4 vCPUs (AMD EPYC).", "r²SCAN single point with band energies (12 atoms, 484 k-points, bands at 100 k-points, spin-polarised): 21 s on 16 vCPUs (AMD EPYC).", "Together these used 72 vCPU-minutes."]}}